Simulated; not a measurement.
{"formula": "LuAlB4", "space_group": "Cmmm", "property": "Bader charges", "method": {"name": "r²SCAN, with Bader's analysis of the density", "program": "our DFT code", "known_error": "In our tests on over 100 crystals, our DFT code's and VASP's mean charges of an element differed by 0.01 e in the median, and by about 0.3 e at most, in perchlorates, where our DFT code's match a calculation with all the electrons."}, "notes": ["Sites are numbered by element in the order of the structure's list, and are given only where an element's atoms differ by 0.05 e or more.", "A Bader charge is not an oxidation state: in a salt it's usually smaller, and in an alloy it also counts how the atoms share the space.", "Our own script averages the atoms' charges, and gives any maximum of the density on a bond between two like atoms of a non-metal or metalloid to those atoms.", "Electrons between the atoms, as in an electride, count as an atom's unless the density has a maximum there."], "values": {"mean_charges_e": {"Lu": 1.7, "Al": 2.23, "B": -0.98}, "charges_of_unlike_sites_e": {"B1": -1.05, "B2": -1.16, "B3": -0.86}, "mean_basin_volumes_Å3": {"Lu": 12.3, "Al": 4.5, "B": 10.4}}, "structure": {"cell": {"a": 7.262, "b": 9.248, "c": 3.49}, "sites": [["Lu", "4i", 0, 0.1998, 0], ["Al", "4g", 0.3198, 0, 0], ["B", "4h", 0.1209, 0, 0.5], ["B", "4j", 0, 0.4071, 0.5], ["B", "8q", 0.223, 0.3401, 0.5]], "relaxed_in": "r²SCAN", "starting_structure": "a measured one from the Crystallography Open Database"}, "ground_state": {"method": "r²SCAN", "program": "our DFT code", "energy_above_hull_meV_per_atom": 0, "magnetic_order": "none"}, "run_times": {"this_property": ["Our DFT code, r²SCAN single point with Bader charges (12 atoms, 784 k-points): 33 s on 4 vCPUs (AMD EPYC)."]}}